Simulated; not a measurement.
{"formula": "Ca2AlNbO6", "space_group": "P2_1/c", "property": "permittivity and refractive index", "units": {}, "notes": ["The starting structure is a calculated one from the Open Quantum Materials Database, with 20 atoms in the primitive cell.", "A method without structure_from relaxed the crystal itself. Its time sums all of its runs on this crystal, with any search of magnetic orders. A method with structure_from starts from that ground state, whose runs its time leaves out, and so does one with relaxed_again_from, which then relaxes the crystal by its own method. Runs on elements and free atoms, which many crystals share, are mostly left out too. Machines differ, so like runs' times can differ severalfold. K-points are counted before symmetry."], "notes_on_several_methods": [{"methods": ["B3LYP", "HSE06", "HSE06+D3", "HSEsol", "PBE0", "r²SCAN0", "r²SCANh"], "note": "The force constants come from a coarser k-mesh than usual, and are corrected by the change that r²SCAN shows between the two."}], "caution": "Some of these results are doubtful; see the notes after them.", "calculated": {"the local density approximation": [{"method": "LDA", "program": "our DFT code", "structure_from": "LDA", "calculation": "the dielectric response", "qualified_as": {"refractive index": "of the electrons alone, at long wavelengths", "birefringence": "of the electrons alone, at long wavelengths; in size"}, "values": {"static permittivity": 22.1, "electronic permittivity": 4.62, "refractive index": 2.15, "birefringence": 0.022}, "details": {"static permittivity": "a mean over directions, with 21.3 along a, 22 across it in the plane of a and b, and 22.9 normal to that of the calculated P2_1/c cell", "electronic permittivity": "a mean over directions, with 4.64 along a, 4.63 across it in the plane of a and b, and 4.61 normal to that of the calculated P2_1/c cell"}, "vCPU_hours": 0.45, "longest_run": "Our DFT code, LDA DFPT Γ-point phonons, permittivity and Born charges with their ground state (20 atoms, 48 k-points, 288-point k-mesh for the field's response in a reduced basis): 1.7 min on 16 vCPUs (AMD EPYC)"}], "GGAs": [{"method": "BLYP", "program": "our DFT code", "structure_from": "BLYP", "calculation": "the dielectric response", "qualified_as": {"refractive index": "of the electrons alone, at long wavelengths", "birefringence": "of the electrons alone, at long wavelengths; in size"}, "values": {"static permittivity": 29.4, "electronic permittivity": 4.51, "refractive index": 2.12, "birefringence": 0.0195}, "details": {"static permittivity": "a mean over directions, with 27.8 along a, 29.5 across it in the plane of a and b, and 30.9 normal to that of the calculated P2_1/c cell", "electronic permittivity": "a mean over directions, with 4.53 along a, 4.52 across it in the plane of a and b, and 4.5 normal to that of the calculated P2_1/c cell", "refractive index": "a mean over directions, with 2.13 along a, 2.13 across it in the plane of a and b, and 2.12 normal to that of the calculated P2_1/c cell"}, "vCPU_hours": 1.0, "longest_run": "Our DFT code, BLYP DFPT Γ-point phonons, permittivity and Born charges with their ground state (20 atoms, 36 k-points, 144-point k-mesh for the field's response in a reduced basis): 3.9 min on 16 vCPUs (Intel Xeon)"}, {"method": "PBE", "program": "our DFT code", "structure_from": "PBE", "calculation": "the dielectric response", "qualified_as": {"refractive index": "of the electrons alone, at long wavelengths", "birefringence": "of the electrons alone, at long wavelengths; in size"}, "values": {"static permittivity": 27.2, "electronic permittivity": 4.59, "refractive index": 2.14, "birefringence": 0.019}, "details": {"static permittivity": "a mean over directions, with 25.8 along a, 27.5 across it in the plane of a and b, and 28.2 normal to that of the calculated P2_1/c cell", "electronic permittivity": "a mean over directions, with 4.6 along a, 4.59 across it in the plane of a and b, and 4.57 normal to that of the calculated P2_1/c cell"}, "vCPU_hours": 1.1, "longest_run": "Our DFT code, PBE DFPT Γ-point phonons, permittivity and Born charges with their ground state (20 atoms, 36 k-points, 144-point k-mesh for the field's response in a reduced basis): 4.1 min on 16 vCPUs (AMD EPYC)"}, {"method": "PBEsol", "program": "our DFT code", "structure_from": "PBEsol", "calculation": "the dielectric response", "qualified_as": {"refractive index": "of the electrons alone, at long wavelengths", "birefringence": "of the electrons alone, at long wavelengths; in size"}, "values": {"static permittivity": 24.2, "electronic permittivity": 4.63, "refractive index": 2.15, "birefringence": 0.0202}, "details": {"static permittivity": "a mean over directions, with 23.2 along a, 24.3 across it in the plane of a and b, and 25.1 normal to that of the calculated P2_1/c cell", "electronic permittivity": "a mean over directions, with 4.64 along a, 4.63 across it in the plane of a and b, and 4.62 normal to that of the calculated P2_1/c cell"}, "vCPU_hours": 0.58, "longest_run": "Our DFT code, PBEsol DFPT Γ-point phonons, permittivity and Born charges with their ground state (20 atoms, 36 k-points, 144-point k-mesh for the field's response in a reduced basis): 2.2 min on 16 vCPUs (Intel Xeon)"}, {"method": "revPBE", "program": "our DFT code", "structure_from": "revPBE", "calculation": "the dielectric response", "qualified_as": {"refractive index": "of the electrons alone, at long wavelengths", "birefringence": "of the electrons alone, at long wavelengths; in size"}, "values": {"static permittivity": 29.9, "electronic permittivity": 4.57, "refractive index": 2.14, "birefringence": 0.0181}, "details": {"static permittivity": "a mean over directions, with 28.2 along a, 30.3 across it in the plane of a and b, and 31.1 normal to that of the calculated P2_1/c cell", "electronic permittivity": "a mean over directions, with 4.58 along a, 4.57 across it in the plane of a and b, and 4.56 normal to that of the calculated P2_1/c cell", "refractive index": "a mean over directions, with 2.14 along a, 2.14 across it in the plane of a and b, and 2.13 normal to that of the calculated P2_1/c cell"}, "vCPU_hours": 0.39, "longest_run": "Our DFT code, revPBE DFPT Γ-point phonons, permittivity and Born charges with their ground state (20 atoms, 36 k-points, 144-point k-mesh for the field's response in a reduced basis): 87 s on 16 vCPUs (AMD EPYC)"}, {"method": "RPBE", "program": "our DFT code", "structure_from": "RPBE", "calculation": "the dielectric response", "qualified_as": {"refractive index": "of the electrons alone, at long wavelengths", "birefringence": "of the electrons alone, at long wavelengths; in size"}, "values": {"static permittivity": 30.9, "electronic permittivity": 4.56, "refractive index": 2.14, "birefringence": 0.0178}, "details": {"static permittivity": "a mean over directions, with 29.2 along a, 31.4 across it in the plane of a and b, and 32.2 normal to that of the calculated P2_1/c cell", "electronic permittivity": "a mean over directions, with 4.58 along a, 4.56 across it in the plane of a and b, and 4.55 normal to that of the calculated P2_1/c cell", "refractive index": "a mean over directions, with 2.14 along a, 2.14 across it in the plane of a and b, and 2.13 normal to that of the calculated P2_1/c cell"}, "vCPU_hours": 0.35, "longest_run": "Our DFT code, RPBE DFPT Γ-point phonons, permittivity and Born charges with their ground state (20 atoms, 36 k-points, 144-point k-mesh for the field's response in a reduced basis): 79 s on 16 vCPUs (AMD EPYC)"}], "GGAs with dispersion forces": [{"method": "PBE+D3", "program": "our DFT code", "structure_from": "PBE+D3", "calculation": "the dielectric response", "qualified_as": {"refractive index": "of the electrons alone, at long wavelengths", "birefringence": "of the electrons alone, at long wavelengths; in size"}, "values": {"static permittivity": 24.4, "electronic permittivity": 4.58, "refractive index": 2.14, "birefringence": 0.0194}, "details": {"static permittivity": "a mean over directions, with 23.3 along a, 24.7 across it in the plane of a and b, and 25.1 normal to that of the calculated P2_1/c cell", "electronic permittivity": "a mean over directions, with 4.6 along a, 4.58 across it in the plane of a and b, and 4.57 normal to that of the calculated P2_1/c cell"}, "vCPU_hours": 0.56, "longest_run": "Our DFT code, PBE+D3 DFPT Γ-point phonons, permittivity and Born charges with their ground state (20 atoms, 36 k-points, 144-point k-mesh for the field's response in a reduced basis): 2.1 min on 16 vCPUs (Intel Xeon)"}, {"method": "revPBE+D3", "program": "our DFT code", "structure_from": "revPBE+D3", "calculation": "the dielectric response", "qualified_as": {"refractive index": "of the electrons alone, at long wavelengths", "birefringence": "of the electrons alone, at long wavelengths; in size"}, "values": {"static permittivity": 24.0, "electronic permittivity": 4.56, "refractive index": 2.14, "birefringence": 0.0187}, "details": {"static permittivity": "a mean over directions, with 22.9 along a, 24.5 across it in the plane of a and b, and 24.7 normal to that of the calculated P2_1/c cell", "electronic permittivity": "a mean over directions, with 4.58 along a, 4.56 across it in the plane of a and b, and 4.55 normal to that of the calculated P2_1/c cell", "refractive index": "a mean over directions, with 2.14 along a, 2.13 across it in the plane of a and b, and 2.13 normal to that of the calculated P2_1/c cell"}, "vCPU_hours": 1.2, "longest_run": "Our DFT code, revPBE+D3 DFPT Γ-point phonons, permittivity and Born charges with their ground state (20 atoms, 36 k-points, 144-point k-mesh for the field's response in a reduced basis): 4.6 min on 16 vCPUs (AMD EPYC)"}], "meta-GGAs": [{"method": "r²SCAN", "program": "our DFT code", "structure_from": "r²SCAN", "calculation": "the dielectric response", "qualified_as": {"refractive index": "of the electrons alone, at long wavelengths", "birefringence": "of the electrons alone, at long wavelengths; in size"}, "values": {"static permittivity": 23.5, "electronic permittivity": 4.24, "refractive index": 2.06, "birefringence": 0.0162}, "details": {"static permittivity": "a mean over directions, with 22.5 along a, 24 across it in the plane of a and b, and 24.1 normal to that of the calculated P2_1/c cell", "electronic permittivity": "a mean over directions, with 4.25 along a, 4.23 across it in the plane of a and b, and 4.23 normal to that of the calculated P2_1/c cell"}, "vCPU_hours": 0.89, "longest_run": "Our DFT code, r²SCAN DFPT Γ-point phonons, permittivity and Born charges with their ground state (20 atoms, 36 k-points, 144-point k-mesh for the field's response in a reduced basis): 3.3 min on 16 vCPUs (AMD EPYC)"}, {"method": "r²SCAN", "program": "VASP 6.6.1", "structure_from": "r²SCAN", "calculation": "the dielectric response", "qualified_as": {"refractive index": "of the electrons alone, at long wavelengths", "birefringence": "of the electrons alone, at long wavelengths; in size"}, "notes": ["VASP calculated the response to a field from finite fields, and the vibrations at Γ from displacements in r²SCAN, for the crystal as our DFT code relaxed it."], "values": {"static permittivity": 23.4, "electronic permittivity": 4.22, "refractive index": 2.06, "birefringence": 0.0159}, "details": {"static permittivity": "a mean over directions, with 22.4 along a, 23.9 across it in the plane of a and b, and 23.9 normal to that of the calculated P2_1/c cell", "electronic permittivity": "a mean over directions, with 4.24 along a, 4.22 across it in the plane of a and b, and 4.22 normal to that of the calculated P2_1/c cell", "refractive index": "a mean over directions, with 2.06 along a, 2.05 across it in the plane of a and b, and 2.05 normal to that of the calculated P2_1/c cell"}}, {"method": "r²SCAN", "program": "our DFT code", "structure_from": "r²SCAN+rVV10", "calculation": "the dielectric response", "qualified_as": {"refractive index": "of the electrons alone, at long wavelengths", "birefringence": "of the electrons alone, at long wavelengths; in size"}, "values": {"electronic permittivity": 4.24, "refractive index": 2.06, "birefringence": 0.0163}, "details": {"electronic permittivity": "a mean over directions, with 4.25 along a, 4.23 across it in the plane of a and b, and 4.23 normal to that of the calculated P2_1/c cell"}, "vCPU_hours": 5.3, "longest_run": "Our DFT code, r²SCAN+rVV10 finite-difference Γ-point phonons with their ground state (20 atoms, 36 k-points): 18 min on 16 vCPUs (AMD EPYC)", "time_is_shared_with": ["r²SCAN+rVV10"]}, {"method": "r²SCAN", "program": "our DFT code", "structure_from": "r²SCAN+D4", "calculation": "the dielectric response", "qualified_as": {"refractive index": "of the electrons alone, at long wavelengths", "birefringence": "of the electrons alone, at long wavelengths; in size"}, "values": {"electronic permittivity": 4.24, "refractive index": 2.06, "birefringence": 0.0164}, "details": {"electronic permittivity": "a mean over directions, with 4.25 along a, 4.23 across it in the plane of a and b, and 4.22 normal to that of the calculated P2_1/c cell"}, "vCPU_hours": 1.9, "longest_run": "Our DFT code, r²SCAN DFPT permittivity and Born charges with their ground state (20 atoms, 36 k-points, 144-point k-mesh for the field's response in a reduced basis): 4.1 min on 16 vCPUs (Intel Xeon)", "time_is_shared_with": ["r²SCAN+D4"]}, {"method": "r²SCAN+D3", "program": "our DFT code", "structure_from": "r²SCAN+D3", "calculation": "the dielectric response", "qualified_as": {"refractive index": "of the electrons alone, at long wavelengths", "birefringence": "of the electrons alone, at long wavelengths; in size"}, "values": {"static permittivity": 22.5, "electronic permittivity": 4.24, "refractive index": 2.06, "birefringence": 0.0163}, "details": {"static permittivity": "a mean over directions, with 21.5 along a, 22.9 across it in the plane of a and b, and 23 normal to that of the calculated P2_1/c cell", "electronic permittivity": "a mean over directions, with 4.25 along a, 4.23 across it in the plane of a and b, and 4.22 normal to that of the calculated P2_1/c cell"}, "vCPU_hours": 1.3, "longest_run": "Our DFT code, r²SCAN+D3 DFPT Γ-point phonons, permittivity and Born charges with their ground state (20 atoms, 36 k-points, 144-point k-mesh for the field's response in a reduced basis): 5.0 min on 16 vCPUs (AMD EPYC)"}, {"method": "r²SCAN+D4", "program": "our DFT code", "structure_from": "r²SCAN+D4", "calculation": "the dielectric response", "values": {"static permittivity": 22.9}, "details": {"static permittivity": "a mean over directions, with 21.9 along a, 23.3 across it in the plane of a and b, and 23.6 normal to that of the calculated P2_1/c cell"}, "vCPU_hours": 1.9, "longest_run": "Our DFT code, r²SCAN DFPT permittivity and Born charges with their ground state (20 atoms, 36 k-points, 144-point k-mesh for the field's response in a reduced basis): 4.1 min on 16 vCPUs (Intel Xeon)", "time_is_shared_with": ["r²SCAN"]}, {"method": "r²SCAN+rVV10", "program": "our DFT code", "structure_from": "r²SCAN+rVV10", "calculation": "the dielectric response", "values": {"static permittivity": 22.5}, "details": {"static permittivity": "a mean over directions, with 21.6 along a, 23 across it in the plane of a and b, and 23 normal to that of the calculated P2_1/c cell"}, "vCPU_hours": 5.3, "longest_run": "Our DFT code, r²SCAN+rVV10 finite-difference Γ-point phonons with their ground state (20 atoms, 36 k-points): 18 min on 16 vCPUs (AMD EPYC)", "time_is_shared_with": ["r²SCAN"]}], "hybrid functionals": [{"method": "B3LYP", "program": "our DFT code", "structure_from": "B3LYP", "calculation": "the dielectric response", "qualified_as": {"refractive index": "of the electrons alone, at long wavelengths", "birefringence": "of the electrons alone, at long wavelengths; in size"}, "caution": "Some of these results are doubtful; see the notes after them.", "values": {"static permittivity": 26.4, "electronic permittivity": 4.0, "refractive index": 2.0, "birefringence": 0.0144}, "details": {"static permittivity": "a mean over directions, with 24.9 along a, 26.8 across it in the plane of a and b, and 27.6 normal to that of the calculated P2_1/c cell", "electronic permittivity": "a mean over directions, with 4.01 along a, 4 across it in the plane of a and b, and 3.99 normal to that of the calculated P2_1/c cell"}, "vCPU_hours": 12, "longest_run": "Our DFT code, B3LYP DFPT Γ-point phonons with their ground state (20 atoms, 18 k-points): 34 min on 16 vCPUs (Intel Xeon)"}, {"method": "HSE06", "program": "our DFT code", "structure_from": "HSE06", "calculation": "the dielectric response", "qualified_as": {"refractive index": "of the electrons alone, at long wavelengths", "birefringence": "of the electrons alone, at long wavelengths; in size"}, "caution": "Some of these results are doubtful; see the notes after them.", "values": {"static permittivity": 24.5, "electronic permittivity": 3.99, "refractive index": 2.0, "birefringence": 0.0128}, "details": {"static permittivity": "a mean over directions, with 23.3 along a, 25.1 across it in the plane of a and b, and 25.2 normal to that of the calculated P2_1/c cell", "electronic permittivity": "a mean over directions, with 4 along a, 3.99 across it in the plane of a and b, and 3.98 normal to that of the calculated P2_1/c cell"}, "vCPU_hours": 21, "longest_run": "Our DFT code, HSE06 DFPT Γ-point phonons with their ground state (20 atoms, 18 k-points): 64 min on 16 vCPUs (AMD EPYC)"}, {"method": "HSE06+D3", "program": "our DFT code", "structure_from": "HSE06+D3", "calculation": "the dielectric response", "qualified_as": {"refractive index": "of the electrons alone, at long wavelengths", "birefringence": "of the electrons alone, at long wavelengths; in size"}, "caution": "Some of these results are doubtful; see the notes after them.", "values": {"static permittivity": 21.5, "electronic permittivity": 4.0, "refractive index": 2.0, "birefringence": 0.0134}, "details": {"static permittivity": "a mean over directions, with 20.6 along a, 22 across it in the plane of a and b, and 22 normal to that of the calculated P2_1/c cell", "electronic permittivity": "a mean over directions, with 4.01 along a, 3.99 across it in the plane of a and b, and 3.99 normal to that of the calculated P2_1/c cell"}, "vCPU_hours": 12, "longest_run": "Our DFT code, HSE06+D3 DFPT Γ-point phonons with their ground state (20 atoms, 24 k-points): 25 min on 16 vCPUs (Intel Xeon)"}, {"method": "HSEsol", "program": "our DFT code", "structure_from": "HSEsol", "calculation": "the dielectric response", "qualified_as": {"refractive index": "of the electrons alone, at long wavelengths", "birefringence": "of the electrons alone, at long wavelengths; in size"}, "caution": "Some of these results are doubtful; see the notes after them.", "values": {"static permittivity": 22.5, "electronic permittivity": 4.02, "refractive index": 2.0, "birefringence": 0.0138}, "details": {"static permittivity": "a mean over directions, with 21.5 along a, 22.8 across it in the plane of a and b, and 23.2 normal to that of the calculated P2_1/c cell", "electronic permittivity": "a mean over directions, with 4.03 along a, 4.02 across it in the plane of a and b, and 4.01 normal to that of the calculated P2_1/c cell", "refractive index": "a mean over directions, with 2.01 along a, 2 across it in the plane of a and b, and 2 normal to that of the calculated P2_1/c cell"}, "vCPU_hours": 9.8, "longest_run": "Our DFT code, HSEsol DFPT Γ-point phonons with their ground state (20 atoms, 24 k-points): 19 min on 16 vCPUs (AMD EPYC)"}, {"method": "PBE0", "program": "our DFT code", "structure_from": "PBE0", "calculation": "the dielectric response", "qualified_as": {"refractive index": "of the electrons alone, at long wavelengths", "birefringence": "of the electrons alone, at long wavelengths; in size"}, "caution": "Some of these results are doubtful; see the notes after them.", "values": {"static permittivity": 24.5, "electronic permittivity": 3.97, "refractive index": 1.99, "birefringence": 0.0126}, "details": {"static permittivity": "a mean over directions, with 23.3 along a, 25.1 across it in the plane of a and b, and 25.2 normal to that of the calculated P2_1/c cell", "electronic permittivity": "a mean over directions, with 3.99 along a, 3.97 across it in the plane of a and b, and 3.97 normal to that of the calculated P2_1/c cell", "refractive index": "a mean over directions, with 2 along a, 1.99 across it in the plane of a and b, and 1.99 normal to that of the calculated P2_1/c cell"}, "vCPU_hours": 9.3, "longest_run": "Our DFT code, PBE0 DFPT Γ-point phonons with their ground state (20 atoms, 18 k-points): 17 min on 16 vCPUs (Intel Xeon)"}, {"method": "r²SCAN0", "program": "our DFT code", "structure_from": "r²SCAN0", "calculation": "the dielectric response", "qualified_as": {"refractive index": "of the electrons alone, at long wavelengths", "birefringence": "of the electrons alone, at long wavelengths; in size"}, "caution": "Some of these results are doubtful; see the notes after them.", "values": {"static permittivity": 22.4, "electronic permittivity": 3.82, "refractive index": 1.95, "birefringence": 0.0115}, "details": {"static permittivity": "a mean over directions, with 21.4 along a, 22.9 across it in the plane of a and b, and 22.9 normal to that of the calculated P2_1/c cell", "electronic permittivity": "a mean over directions, with 3.83 along a, 3.82 across it in the plane of a and b, and 3.81 normal to that of the calculated P2_1/c cell", "refractive index": "a mean over directions, with 1.96 along a, 1.95 across it in the plane of a and b, and 1.95 normal to that of the calculated P2_1/c cell"}, "vCPU_hours": 14, "longest_run": "Our DFT code, r²SCAN0 DFPT Γ-point phonons with their ground state (20 atoms, 24 k-points): 42 min on 16 vCPUs (Intel Xeon)"}, {"method": "r²SCANh", "program": "our DFT code", "structure_from": "r²SCANh", "calculation": "the dielectric response", "qualified_as": {"refractive index": "of the electrons alone, at long wavelengths", "birefringence": "of the electrons alone, at long wavelengths; in size"}, "caution": "Some of these results are doubtful; see the notes after them.", "values": {"static permittivity": 23.0, "electronic permittivity": 4.04, "refractive index": 2.01, "birefringence": 0.0146}, "details": {"static permittivity": "a mean over directions, with 22 along a, 23.5 across it in the plane of a and b, and 23.6 normal to that of the calculated P2_1/c cell", "electronic permittivity": "a mean over directions, with 4.05 along a, 4.03 across it in the plane of a and b, and 4.03 normal to that of the calculated P2_1/c cell"}, "vCPU_hours": 6.1, "longest_run": "Our DFT code, r²SCANh DFPT Γ-point phonons with their ground state (20 atoms, 18 k-points): 14 min on 16 vCPUs (AMD EPYC)"}]}, "notes_on_the_results": {"notes_on_several_methods": [{"methods": ["B3LYP", "HSE06", "HSE06+D3", "HSEsol", "PBE0", "r²SCAN0", "r²SCANh"], "note": "The field's k-mesh was a little too coarse. So the response is corrected by two thirds of the change that r²SCAN shows from that mesh to a converged one, since HSE06's electronic permittivity changed by about that share in our tests."}]}}